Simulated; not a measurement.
{"material": "amorphous Al₈₈Nb₇Ti₅ oxide", "family": "optical oxide films and glasses", "design": {"base": "Al", "second": "Nb", "second_percent": 7, "third": "Ti", "third_percent": 5, "fourth": null, "fourth_percent": 0}, "nominal_atomic_percent": {"Al": 33.91, "Nb": 2.7, "O": 61.46, "Ti": 1.93}, "method": "One cell of this glass, which learned potentials quenched from the melt and DFT then relaxed. One cell's values scatter about the glass's. Springs kept the hot anions from pairing. So fast a quench leaves more disorder than a real glass has, and the composition may really crystallise or unmix. VASP then calculated the cells in r²SCAN+rVV10 at one k-point, without spin. A cell counts as relaxed if no force is over 0.15 eV/Å. A learned potential proposes how the ions follow a strain or a field, and directions in which it slides are pinned. That can leave one cell's modulus a fifth too high. The moduli are Voigt's averages, an upper bound. Neighbours are counted within 1.32 times the cation's usual distance to its three nearest anions, and their means are over the cations. The mean bond length averages each kind of bond's median. The formation energy is from the elements' crystals and molecules, whose runs had their own cutoff and k-meshes, with no correction. The electrons' responses are plain r²SCAN's. The spectrum is of independent electrons on a finer mesh, with the empty bands raised by HSE06's shift. Tauc's line is fitted where α is 30,000 to 200,000 per cm, and no gap is given where it ends well below the cells' lowest transitions. The index is at 633 nm, from ε∞ in a finite field, with that spectrum's dispersion.", "check_against_measurements": {"summary": "Against measurements on dense films and bulk glasses of oxides and oxynitrides, this method's mean error, and its root-mean-square error in a change, were: density 1% low and 5% (45 cases); Young's modulus 18% low and 21% (29 cases); index 1% high and 3% (34 cases); dielectric constant κ 3% low and 37% (76 cases); Tauc gap 13% low and 23% (31 cases, and 1 with no value). Over amorphous materials of all sorts, they were 1% high and 2% for 50 bond lengths, and 1% high and 13% for 53 coordination numbers. No formation energy or thermal conductivity was compared.", "properties": {"density": {"bar": "met", "least_change_taken_as_resolved": "12%"}, "Young's modulus": {"bar": "missed, with an error in a change of 21% (23% among films), against a bar of 11% and 64% for predicting no change", "least_change_taken_as_resolved": "26%"}, "refractive index": {"bar": "missed, with an error in a change of 4.1% among films, against a bar of 3.5% and 19% for predicting no change", "least_change_taken_as_resolved": "7%"}, "dielectric constant κ": {"bar": "missed, with an error in a change of 37% (45% among films), against a bar of 15% and 90% for predicting no change", "least_change_taken_as_resolved": "57%"}, "Tauc gap": {"bar": "missed, with an error in a change of 23%, against a bar of 9% and 39% for predicting no change", "least_change_taken_as_resolved": "26%"}, "mean bond length": {"bar": "missed, with an error in a change of 2.7% among films, against a bar of 2% and 22% for predicting no change", "least_change_taken_as_resolved": "4%"}, "mean coordination number": {"bar": "missed, with an error in a change of 13% (15% among films), against a bar of 10% and 69% for predicting no change", "least_change_taken_as_resolved": "17%"}}}, "atoms_in_the_cell": {"Al": 34, "Nb": 2, "O": 60, "Ti": 2}, "density_g_per_cm3": 3.386, "youngs_modulus_gpa": 150.704, "mean_coordination": 4.895, "mean_bond_length_angstrom": 1.84, "formation_energy_ev_per_atom": -3.213, "bulk_modulus_gpa": 136.365, "shear_modulus_gpa": 57.267, "failures": [], "structure_from_the_learned_potential": {"cubic_cell_side_angstrom": 10.193, "positions_angstrom": {"Al": [[9.73, 5.865, 5.991], [9.283, 6.145, 2.89], [5.142, 8.529, 7.425], [3.722, 7.192, 9.749], [3.556, 2.196, 5.34], [2.12, 1.055, 7.998], [9.16, 1.992, 8.277], [1.184, 4.304, 1.543], [5.343, 3.947, 7.214], [4.259, 2.133, 2.316], [7.607, 7.971, 3.966], [0.277, 8.542, 3.629], [0.74, 3.957, 9.132], [3.14, 9.006, 4.71], [6.471, 2.259, 1.039], [0.724, 8.429, 6.719], [5.283, 8.936, 2.338], [4.753, 0.139, 9.525], [1.001, 2.969, 5.83], [0.776, 7.061, 0.578], [8.994, 2.937, 2.025], [4.072, 6.191, 2.007], [6.246, 1.195, 6.685], [4.054, 3.995, 9.794], [3.258, 4.671, 4.008], [7.671, 0.035, 0.216], [7.082, 7.474, 0.876], [1.728, 1.801, 0.336], [2.48, 9.463, 1.324], [0.192, 9.603, 9.231], [6.78, 6.022, 6.416], [7.648, 4.479, 9.632], [4.714, 6.801, 4.838], [1.874, 1.043, 3.429]], "Nb": [[2.669, 5.477, 6.911], [8.271, 2.836, 5.566]], "O": [[4.222, 9.836, 1.181], [5.0, 2.407, 6.353], [2.449, 7.739, 0.712], [5.331, 7.38, 1.363], [2.592, 3.885, 5.48], [1.371, 9.624, 7.866], [9.999, 7.951, 9.644], [9.124, 3.661, 8.988], [8.19, 1.257, 1.544], [6.564, 6.937, 4.937], [9.786, 2.057, 6.572], [2.98, 6.695, 8.244], [3.934, 3.007, 3.759], [2.658, 1.509, 1.898], [1.271, 0.022, 0.288], [5.448, 0.034, 7.636], [8.341, 2.478, 3.659], [7.787, 6.937, 2.452], [7.784, 6.21, 9.932], [4.828, 3.026, 0.897], [3.928, 8.083, 3.371], [7.548, 2.079, 7.426], [6.107, 4.129, 8.818], [9.751, 4.218, 5.378], [6.25, 1.023, 9.973], [0.92, 6.674, 6.702], [8.988, 0.491, 9.249], [8.429, 5.999, 7.158], [1.17, 4.312, 7.455], [3.346, 0.562, 4.412], [7.009, 4.188, 6.004], [0.852, 2.029, 8.849], [0.285, 7.307, 2.272], [2.942, 6.212, 5.099], [4.066, 5.625, 0.288], [0.965, 2.212, 4.205], [1.355, 8.774, 5.105], [0.392, 2.67, 1.252], [3.319, 1.157, 9.263], [4.969, 5.548, 6.396], [9.785, 4.569, 2.486], [6.993, 9.312, 1.631], [8.855, 9.319, 3.746], [0.692, 5.378, 0.141], [4.239, 8.3, 5.936], [6.278, 9.248, 3.859], [9.332, 6.89, 4.534], [7.163, 1.107, 5.177], [9.235, 8.59, 7.252], [2.301, 3.547, 0.06], [6.507, 7.445, 7.522], [2.479, 5.121, 2.458], [4.469, 8.596, 9.072], [5.875, 1.454, 2.574], [2.268, 1.721, 6.465], [7.386, 8.622, 9.628], [7.595, 3.622, 1.016], [4.748, 5.562, 3.495], [3.718, 4.092, 8.035], [1.501, 9.602, 2.822]], "Ti": [[8.261, 7.543, 8.394], [7.43, 0.533, 3.287]]}}, "structure_relaxed_by_dft": {"cubic_cell_side_angstrom": 10.192, "positions_angstrom": {"Al": [[9.724, 5.857, 6.001], [9.276, 6.143, 2.897], [5.131, 8.529, 7.439], [3.725, 7.192, 9.753], [3.552, 2.199, 5.336], [2.118, 1.049, 7.998], [9.158, 1.989, 8.273], [1.188, 4.302, 1.537], [5.338, 3.94, 7.222], [4.264, 2.13, 2.321], [7.604, 7.976, 3.972], [0.28, 8.544, 3.629], [0.741, 3.946, 9.128], [3.139, 9.008, 4.713], [6.468, 2.268, 1.035], [0.718, 8.427, 6.719], [5.282, 8.936, 2.337], [4.745, 0.147, 9.534], [1.006, 2.978, 5.842], [0.771, 7.056, 0.579], [9.001, 2.94, 2.018], [4.083, 6.175, 2.001], [6.241, 1.194, 6.684], [4.042, 3.989, 9.797], [3.266, 4.672, 4.008], [7.668, 0.036, 0.209], [7.081, 7.473, 0.877], [1.74, 1.801, 0.334], [2.482, 9.458, 1.328], [0.195, 9.607, 9.244], [6.767, 6.017, 6.419], [7.657, 4.48, 9.627], [4.712, 6.809, 4.828], [1.869, 1.048, 3.427]], "Nb": [[2.673, 5.477, 6.907], [8.272, 2.829, 5.554]], "O": [[4.221, 9.841, 1.187], [4.998, 2.409, 6.352], [2.444, 7.738, 0.71], [5.326, 7.381, 1.356], [2.598, 3.886, 5.481], [1.361, 9.621, 7.869], [9.995, 7.955, 9.645], [9.125, 3.659, 8.98], [8.193, 1.255, 1.535], [6.557, 6.95, 4.946], [9.783, 2.056, 6.568], [3.001, 6.697, 8.24], [3.944, 3.01, 3.761], [2.659, 1.518, 1.901], [1.271, 0.023, 0.298], [5.445, 0.036, 7.643], [8.357, 2.456, 3.644], [7.783, 6.941, 2.457], [7.787, 6.213, 9.935], [4.824, 3.027, 0.897], [3.939, 8.085, 3.384], [7.549, 2.082, 7.417], [6.12, 4.132, 8.811], [9.753, 4.216, 5.377], [6.244, 1.023, 9.975], [0.92, 6.67, 6.708], [8.984, 0.488, 9.243], [8.418, 5.994, 7.163], [1.174, 4.299, 7.447], [3.341, 0.566, 4.414], [7.018, 4.191, 5.987], [0.851, 2.02, 8.846], [0.281, 7.306, 2.272], [2.944, 6.212, 5.093], [4.061, 5.62, 0.286], [0.98, 2.226, 4.211], [1.358, 8.766, 5.107], [0.393, 2.67, 1.238], [3.308, 1.161, 9.272], [4.961, 5.534, 6.391], [9.788, 4.573, 2.476], [7.0, 9.314, 1.632], [8.857, 9.324, 3.742], [0.694, 5.376, 0.13], [4.231, 8.303, 5.947], [6.276, 9.253, 3.85], [9.331, 6.891, 4.541], [7.163, 1.105, 5.175], [9.223, 8.577, 7.24], [2.298, 3.547, 0.054], [6.485, 7.428, 7.541], [2.485, 5.119, 2.452], [4.462, 8.605, 9.087], [5.88, 1.461, 2.57], [2.274, 1.723, 6.472], [7.373, 8.62, 9.626], [7.598, 3.624, 1.011], [4.758, 5.563, 3.49], [3.717, 4.09, 8.04], [1.504, 9.604, 2.824]], "Ti": [[8.25, 7.541, 8.393], [7.445, 0.534, 3.273]]}}, "run_times": ["melt and quench on the learned potential PET-MAD-S 1.6 (with VASP's single points, to correct its pressure), 6 runs (98 to 104 atoms): 5,144 to 6,504 s each on 4 vCPUs (AMD EPYC).", "r²SCAN+rVV10 relaxation in VASP, 6 runs (98 to 104 atoms): 306 to 693 s each on 16 vCPUs (AMD EPYC, Intel Xeon).", "r²SCAN response to a field in VASP, 4 runs (98 to 104 atoms): 586 to 1,957 s each on 16 vCPUs (AMD EPYC, Intel Xeon).", "r²SCAN+rVV10 force constants in VASP, 4 runs (98 to 104 atoms): 557 to 873 s each on 16 vCPUs (AMD EPYC, Intel Xeon).", "r²SCAN+rVV10 elastic constants in VASP, 6 runs (98 to 104 atoms): 736 to 1,431 s each on 16 vCPUs (AMD EPYC).", "HSE06 levels in VASP, 4 runs (98 to 104 atoms): 94 to 172 s each on 16 vCPUs (AMD EPYC, Intel Xeon).", "r²SCAN optical spectrum in VASP, 4 runs (98 to 104 atoms): 450 to 727 s each on 16 vCPUs (AMD EPYC)."]}